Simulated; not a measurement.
{"formula": "LuHSe", "space_group": "P-6m2", "property": "effective masses", "method": {"name": "r²SCAN without spin–orbit coupling or phonons, as the bare bands' conductivity masses, averaged over each edge's carriers at 300 K", "program": "The DFT code and BoltzTraP2 26.3.1", "known_error": "In our tests against HSE06 with spin–orbit coupling, r²SCAN's mean masses were 8% off for the electrons of 12 semiconductors and 13% off for the holes of nine, which were mostly too light."}, "notes": ["A carrier's mass is the harmonic mean over directions.", "The distance to the next band is the least at one k-point, among the states within 0.1 eV of the edge.", "The remaining notes are on the crystal's structure and ground state.", "The gap in r²SCAN is typically 20 to 30% too narrow, by our tests."], "caution": "The crystal's structure or ground state is in some doubt; see the notes after the results.", "values": {"electron_mass_mₑ": 0.26, "electron_masses_by_direction_mₑ": {"in the ab plane": 0.21, "along c": 0.58}, "electron_density_of_states_mass_mₑ": 0.29, "effective_density_of_conduction_states_at_300_K_per_cm3": 3.9e+18, "conduction_bottom_at": "Γ", "distance_to_the_next_conduction_band_eV": 2.0, "hole_mass_mₑ": 0.22, "hole_masses_by_direction_mₑ": {"in the ab plane": 0.16, "along c": 0.91}, "hole_density_of_states_mass_mₑ": 0.28, "effective_density_of_valence_states_at_300_K_per_cm3": 3.6e+18, "valence_top_at": "A", "distance_to_the_next_valence_band_eV": 1.16}, "structure": {"cell": {"a": 3.738, "c": 3.836}, "sites": [["Lu", "1a", 0, 0, 0], ["H", "1c", "1/3", "2/3", 0], ["Se", "1f", "2/3", "1/3", 0.5]], "relaxed_in": "r²SCAN", "starting_structure": "a calculated one from the Materials Project"}, "ground_state": {"method": "r²SCAN", "program": "dft", "energy_above_hull_meV_per_atom": 0, "magnetic_order": "none"}, "notes_on_the_results": {"notes": ["The remaining notes are on the crystal's structure and ground state.", "Learned potentials relaxed some other structures of this formula and put them higher, and DFT didn't calculate them, so one may still be lower."]}, "run_times": {"this_property": ["r²SCAN single point with band energies, 6 runs (3 atoms, 6×6×6 k-mesh): from 5 s (bands at 66 k-points) to 8 s (bands at 320 k-points) on 4 vCPUs, summing to 39 s.", "BoltzTraP2, band interpolation and Boltzmann transport (3 atoms, 3 bands, 310 irreducible k-points): 64 s on 4 vCPUs (AMD EPYC).", "Together these used 6.9 vCPU-minutes."]}}